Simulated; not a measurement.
{"material": "amorphous Y₀.₈Ta₀.₂O₁.₇ on SiGe₃", "family": "amorphous insulators on silicon, germanium and other cubic channels", "design": {"channel": "SiGe3", "host": "Y", "guest": "Ta", "share": 0.2, "nitrogen": 0}, "what": "one cell of amorphous Y₀.₈Ta₀.₂O₁.₇", "formula": "Ta7Y29O61", "method": "Quenched from the melt with the learned potential PET-MAD, which also gave the vibrations, and relaxed with its cell in r²SCAN (our DFT code). The gap with vibrations is from one snapshot, so its difference from the gap at rest is noisy. A gap is at Γ. It passes over one filled level for every 20 anions, and up to as many empty ones that are spread over fewer than ten atoms. The optical permittivity is from r²SCAN in VASP.", "check_against_measurements": {"summary": "This method failed its check, against internal photoemission from one group on 12 channels and photoemission from seven groups on silicon. Between channels, a change in the insulator's conduction edge over the channel's valence edge was 0.68 eV off (root mean square), where 0.5 was allowed and predicting no change gives 0.70. A change of insulator was 0.69 eV off for electrons, against 0.64, and 0.87 for holes, against 0.92. Without silica, both were about twice as far off as predicting no change. Against internal photoemission, the conduction edges of insulators other than silica lay 0.5 eV too low on silicon, on average, and 0.5 eV too high on germanium. Barriers for holes were 0.7 eV too high on average, and Al₂O₃'s and HfO₂'s on silicon 0.9 to 2.3 eV too high. Nine of the alloy channels weren't compared, SiGe among them. The channel's gap, which the barrier for electrons subtracts, is unchecked, as are the density, the permittivity and the bonds.", "properties": {}}, "caveats": ["By our own rule, a cell is partly crystallised if its cations' strongest Bragg peak is over half a perfect crystal's. Glassy ones have 0.15 to 0.4 of it, and some lie between.", "The hybrid's gaps of these glasses can miss those of real films by about 2 eV either way. Silica's is 9.9 eV against a measured 8.9 (Afanas'ev and Stesmans, 2000)."], "quench_ps": 14.1, "partly_crystallised": true, "density_g_cm3": 5.835, "optical_permittivity_zz": 3.972, "gap_ev": {"r2scan": 4.262, "hse06": 5.299, "dielectric_dependent_pbe0": 6.068, "dielectric_dependent_pbe0_with_vibrations": 5.721}, "cations": {"Ta": {"anions_around": 6.286, "median_bond_angstrom": 2.002}, "Y": {"anions_around": 6.517, "median_bond_angstrom": 2.301}}, "largest_force_left_ev_angstrom": 0.023, "structure_from_learned_potential": {"lattice_angstrom": [[11.196, 0.0, 0.0], [0.0, 11.196, 0.0], [0.0, 0.0, 11.196]], "sites_fractional": [["O", 0.6454, 0.7014, 0.4199], ["O", 0.9285, 0.8044, 0.1219], ["O", 0.7158, 0.9522, 0.1334], ["O", 0.2598, 0.2774, 0.1827], ["Ta", 0.0257, 0.444, 0.4443], ["Y", 0.3187, 0.6184, 0.8214], ["O", 0.2326, 0.2283, 0.6496], ["Y", 0.7316, 0.6143, 0.7667], ["Y", 0.2751, 0.7063, 0.3223], ["O", 0.0011, 0.0151, 0.9778], ["O", 0.0657, 0.5405, 0.6029], ["Y", 0.5583, 0.1073, 0.5379], ["O", 0.6337, 0.9561, 0.4213], ["O", 0.05, 0.2259, 0.085], ["O", 0.6939, 0.2053, 0.4257], ["Ta", 0.0102, 0.61, 0.7535], ["Y", 0.4972, 0.6169, 0.5424], ["O", 0.9592, 0.3245, 0.558], ["Y", 0.049, 0.9139, 0.2778], ["Y", 0.7597, 0.3587, 0.5349], ["O", 0.412, 0.9929, 0.6461], ["O", 0.1813, 0.8028, 0.1764], ["Y", 0.0495, 0.1953, 0.678], ["O", 0.4526, 0.9852, 0.9092], ["Y", 0.0544, 0.8868, 0.822], ["Y", 0.3421, 0.8596, 0.0435], ["Y", 0.7603, 0.0584, 0.3114], ["O", 0.244, 0.2694, 0.942], ["Ta", 0.7908, 0.4815, 0.0107], ["O", 0.6564, 0.4723, 0.9013], ["O", 0.4107, 0.4678, 0.9347], ["O", 0.4711, 0.2132, 0.1351], ["O", 0.442, 0.4383, 0.162], ["Ta", 0.7793, 0.8135, 0.0489], ["Y", 0.549, 0.8261, 0.289], ["Y", 0.5724, 0.0786, 0.0386], ["Y", 0.2645, 0.451, 0.2619], ["O", 0.8859, 0.5516, 0.4484], ["Y", 0.5888, 0.314, 0.2723], ["O", 0.8765, 0.7007, 0.6555], ["O", 0.9381, 0.5444, 0.0656], ["Y", 0.2818, 0.8631, 0.5734], ["Y", 0.061, 0.3977, 0.9745], ["Y", 0.5116, 0.8562, 0.7719], ["Y", 0.0126, 0.7147, 0.5], ["O", 0.9309, 0.0232, 0.7197], ["O", 0.6932, 0.4726, 0.1479], ["O", 0.8956, 0.8515, 0.4112], ["O", 0.6633, 0.9696, 0.6753], ["O", 0.1737, 0.06, 0.3325], ["O", 0.6531, 0.4764, 0.6496], ["O", 0.4793, 0.2424, 0.6552], ["O", 0.1558, 0.8231, 0.4257], ["O", 0.8962, 0.503, 0.8163], ["O", 0.7392, 0.661, 0.9676], ["Y", 0.8652, 0.1493, 0.059], ["Ta", 0.1328, 0.1216, 0.9679], ["O", 0.406, 0.7906, 0.4354], ["O", 0.2102, 0.7784, 0.9216], ["Y", 0.3448, 0.1082, 0.2534], ["O", 0.1832, 0.512, 0.0957], ["O", 0.4614, 0.9683, 0.1795], ["O", 0.1724, 0.3458, 0.4142], ["O", 0.7049, 0.185, 0.1735], ["O", 0.3985, 0.4875, 0.6755], ["O", 0.4183, 0.7141, 0.1783], ["O", 0.4404, 0.2128, 0.4003], ["O", 0.9516, 0.3658, 0.3161], ["O", 0.7636, 0.8927, 0.8974], ["O", 0.6195, 0.7305, 0.6654], ["O", 0.4623, 0.7233, 0.9219], ["O", 0.3786, 0.7377, 0.6785], ["O", 0.033, 0.2372, 0.8563], ["O", 0.9754, 0.7238, 0.8812], ["O", 0.6747, 0.7241, 0.1697], ["O", 0.1152, 0.5776, 0.3631], ["Y", 0.3413, 0.3437, 0.5389], ["Y", 0.7381, 0.8252, 0.5375], ["O", 0.9381, 0.079, 0.2442], ["O", 0.4762, 0.2406, 0.9148], ["O", 0.2436, 0.0447, 0.0682], ["Y", 0.3599, 0.1336, 0.7782], ["O", 0.7462, 0.1956, 0.6751], ["Y", 0.5316, 0.385, 0.78], ["Y", 0.0851, 0.6826, 0.0495], ["Y", 0.0772, 0.2174, 0.2771], ["Ta", 0.7725, 0.0604, 0.7669], ["O", 0.6527, 0.4491, 0.3943], ["O", 0.1362, 0.5407, 0.8471], ["O", 0.7286, 0.1251, 0.9153], ["O", 0.858, 0.3329, 0.9961], ["Ta", 0.3798, 0.3252, 0.0353], ["O", 0.3679, 0.5253, 0.4161], ["O", 0.1808, 0.0451, 0.8146], ["Y", 0.53, 0.5975, 0.06], ["Y", 0.7537, 0.5852, 0.3086], ["O", 0.1115, 0.7713, 0.672]]}, "structure_after_r2scan": {"lattice_angstrom": [[11.27, 0.691, 0.223], [0.691, 11.14, 0.115], [0.223, 0.115, 10.974]], "sites_fractional": [["O", 0.6323, 0.6902, 0.3966], ["O", 0.9545, 0.8122, 0.1346], ["O", 0.7182, 0.9288, 0.1201], ["O", 0.2459, 0.2702, 0.2052], ["Ta", 0.0045, 0.4575, 0.4726], ["Y", 0.3009, 0.6454, 0.7869], ["O", 0.2278, 0.237, 0.6629], ["Y", 0.7391, 0.5836, 0.7475], ["Y", 0.3241, 0.7175, 0.3253], ["O", 0.003, 0.0236, 0.9974], ["O", 0.0607, 0.5359, 0.6165], ["Y", 0.5695, 0.1005, 0.5367], ["O", 0.6446, 0.944, 0.4052], ["O", 0.0386, 0.2365, 0.1001], ["O", 0.6918, 0.1888, 0.4012], ["Ta", 0.0083, 0.6268, 0.7694], ["Y", 0.5277, 0.5728, 0.5308], ["O", 0.9445, 0.3344, 0.5881], ["Y", 0.0686, 0.9127, 0.2751], ["Y", 0.7622, 0.3185, 0.5192], ["O", 0.4199, 0.0068, 0.6333], ["O", 0.2046, 0.7705, 0.1821], ["Y", 0.0512, 0.1954, 0.6934], ["O", 0.4563, 0.9789, 0.8959], ["Y", 0.0521, 0.8964, 0.8422], ["Y", 0.3518, 0.8593, 0.0324], ["Y", 0.7749, 0.0358, 0.2943], ["O", 0.2332, 0.2556, 0.9518], ["Ta", 0.7797, 0.5268, 0.0244], ["O", 0.6485, 0.4928, 0.9048], ["O", 0.3922, 0.4629, 0.933], ["O", 0.4586, 0.2119, 0.1409], ["O", 0.4194, 0.4369, 0.169], ["Ta", 0.8221, 0.8019, 0.0361], ["Y", 0.5805, 0.8306, 0.2513], ["Y", 0.5712, 0.0809, 0.0249], ["Y", 0.2433, 0.4515, 0.2849], ["O", 0.8689, 0.5916, 0.471], ["Y", 0.5761, 0.3083, 0.2673], ["O", 0.877, 0.7131, 0.6725], ["O", 0.9337, 0.5556, 0.0825], ["Y", 0.2872, 0.9256, 0.5285], ["Y", 0.0468, 0.4013, 0.973], ["Y", 0.502, 0.8462, 0.7442], ["Y", 0.0283, 0.7243, 0.5068], ["O", 0.9452, 0.03, 0.7107], ["O", 0.668, 0.4821, 0.1491], ["O", 0.9071, 0.8613, 0.4094], ["O", 0.6759, 0.9424, 0.6738], ["O", 0.1808, 0.0629, 0.3776], ["O", 0.6598, 0.4467, 0.6478], ["O", 0.4759, 0.243, 0.6618], ["O", 0.1704, 0.8149, 0.4306], ["O", 0.9081, 0.512, 0.8373], ["O", 0.7457, 0.686, 0.9316], ["Y", 0.8559, 0.1789, 0.0312], ["Ta", 0.1307, 0.1196, 0.9906], ["O", 0.3998, 0.8815, 0.3731], ["O", 0.2045, 0.7848, 0.9304], ["Y", 0.3523, 0.0952, 0.2685], ["O", 0.1938, 0.4742, 0.0915], ["O", 0.4691, 0.9701, 0.1487], ["O", 0.151, 0.3486, 0.4313], ["O", 0.6988, 0.1737, 0.1527], ["O", 0.4044, 0.4906, 0.6729], ["O", 0.4523, 0.7215, 0.1634], ["O", 0.4365, 0.218, 0.4056], ["O", 0.911, 0.3791, 0.3555], ["O", 0.8155, 0.9146, 0.8902], ["O", 0.6184, 0.704, 0.6443], ["O", 0.4438, 0.7159, 0.8947], ["O", 0.365, 0.7658, 0.6399], ["O", 0.0126, 0.2352, 0.8742], ["O", 0.9714, 0.7343, 0.9131], ["O", 0.7404, 0.6952, 0.1556], ["O", 0.0878, 0.5744, 0.3674], ["Y", 0.336, 0.3456, 0.5528], ["Y", 0.7407, 0.7959, 0.5169], ["O", 0.9499, 0.0835, 0.259], ["O", 0.4622, 0.2383, 0.9191], ["O", 0.2239, 0.0283, 0.1079], ["Y", 0.3591, 0.1374, 0.7868], ["O", 0.7293, 0.1652, 0.6431], ["Y", 0.5329, 0.3751, 0.7896], ["Y", 0.1045, 0.6688, 0.0593], ["Y", 0.0677, 0.2203, 0.2961], ["Ta", 0.7789, 0.0368, 0.7566], ["O", 0.639, 0.4392, 0.4014], ["O", 0.1402, 0.5494, 0.8609], ["O", 0.7227, 0.1401, 0.8879], ["O", 0.8467, 0.3669, 0.0095], ["Ta", 0.3511, 0.3309, 0.0474], ["O", 0.3632, 0.532, 0.4157], ["O", 0.1838, 0.0447, 0.8314], ["Y", 0.5003, 0.5709, 0.0398], ["Y", 0.7636, 0.5544, 0.3099], ["O", 0.1075, 0.7525, 0.699]]}, "run_times": ["r²SCAN and HSE06 on the channel's crystal in our DFT code (8 atoms): 227 s on 16 vCPUs (AMD EPYC).", "melt, quench and vibrations of the glass with PET-MAD, 6 runs (97 atoms): 1,615 to 3,636 s each on 4 vCPUs (AMD EPYC).", "r²SCAN relaxation of the glass in our DFT code, 6 runs (97 atoms): 122 to 611 s each on 16 vCPUs (AMD EPYC, Intel Xeon).", "levels of the glass in our DFT code, once with HSE06 and twice with dielectric-dependent PBE0, 6 runs (97 atoms): 213 to 469 s each on 16 vCPUs (AMD EPYC, Intel Xeon).", "melt and quench of the insulator on the channel with PET-MAD, 10 runs (223 atoms): 535 to 1,712 s each on 16 vCPUs (AMD EPYC, Intel Xeon).", "r²SCAN relaxation of the stack in our DFT code, 10 runs (223 atoms): 202 to 506 s each on 16 vCPUs (AMD EPYC, Intel Xeon)."]}